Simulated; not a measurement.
{"material": "amorphous SiO₂/largely crystalline HfO₂ with an oxide layer of 75% Ca and 25% Sn", "family": "dipole layers between amorphous silica and largely crystalline hafnia", "design": {"dopant": "Sn", "codopant": "Ca", "share": 75}, "added_cations_1e14_per_cm2": {"Ca": 5.44, "Sn": 1.81}, "method": "Learned potentials made this structure. NEP89 quenched the two films, and PET-MAD relaxed them, and then, with every mass set to 25 u, melted the middle of the stack at 5000 K, held it at 3200 K for 4.5 ps, cooled it to 1400 K in 9 ps and then to 100 K, and relaxed it. r²SCAN at 500 eV (PAW, Γ point, dipole correction) then relaxed it for up to 12 steps, towards 0.12 eV/Å. Atoms tagged 0 stayed where the potentials put them, and those tagged 2 moved as one body. The undoped stacks' and crystalline oxides' values were calculated beforehand in the DFT code, with the same PAW files. A threshold shift is the vacuum step of a blank, which is the same stack with a layer of HfO₂, less this stack's.", "check_against_measurements": "This method missed its check: for six elements, differences between mean shifts were 0.32 V off, where 0.25 was allowed and predicting no change gives 0.44. That supports a large change's direction, and not its size. The other quantities are unchecked. No measured shift was compared for Ca. No measured shift was compared for Sn.", "limits": "There is no silicon channel, gate metal or fixed charge, and the layer was put at the interface by hand. The potentials have no explicit long-range electrostatics. PET-MAD's energies favour large dipoles more than r²SCAN's do, so it probably exaggerates differences between layers. The slab's free faces can set its gap. The melt's height is fixed by an assumed volume for each oxide, which the added thickness mostly repeats.", "note": "This is one small glass. Its step scatters from glass to glass by 0.6 to 1.2 V, depending on the layer, so only the mean of many is a prediction. A state's shares are as the DFT code divides it among the atoms, and another division would give other shares.", "zero_of_the_shifts": "The blank only adds HfO₂ to HfO₂, which should shift nothing, yet its vacuum step lies 0.26 ± 0.05 V from that of the stack with no layer, for an unknown cause. So the zero of these shifts is unsure by about that much, and those from the blank were mostly more negative than the measured ones.", "threshold_shift_of_all_cells_V": {"mean": -0.666, "standard_error": 0.08, "cells": 123, "mean_from_the_stack_with_no_layer": -0.394}, "r2SCAN": {"vacuum_step_hafnia_less_silica_eV": -0.224, "slab_gap_eV": 3.247, "highest_filled_state_shares": {"O": 0.95, "Si": 0.0, "Hf": 0.04, "Ca": 0.0, "Sn": 0.01}, "lowest_empty_state_shares": {"O": 0.5, "Si": 0.0, "Hf": 0.26, "Ca": 0.0, "Sn": 0.24}, "threshold_shift_V": -0.23, "largest_force_left_eV_per_angstrom": 0.393, "dopants": {"Ca": {"effective_coordination_number": 4.79, "oxygen_bond_angstrom": 2.365, "share_of_its_oxygens_on_Si": 0.86, "share_of_its_oxygens_on_Hf": 0.23}, "Sn": {"effective_coordination_number": 5.95, "oxygen_bond_angstrom": 2.08, "share_of_its_oxygens_on_Si": 0.08, "share_of_its_oxygens_on_Hf": 0.92}}, "Si_O_Si_bridges": 39, "oxygens_on_one_Si": 18, "O_O_bonds": 0}, "structure_from_the_learned_potentials": {"cell_angstrom": [10.5, 10.5, 29.0], "elements": "O O Si Si Si O O O Si O O Si O O Si O Si O Si Si O O O O O Si O Si O O O O Si O Si Si O O Si O O O O Si O O O O O O Si O O Si O O O O O O Si O Si O Si Si O O O Si Si O O O O O O O Hf O O Hf O Hf O Hf Hf O Hf O Hf Hf O O Hf O O O Hf O O O O O O Hf O O Hf O O Hf O O Hf O Hf O Hf O Hf Hf Hf O Hf O Hf O O O Hf O O O O O O O O O Hf O O Hf O O Ca Ca O Ca O Ca O Sn O O O O Sn Ca Ca O", "tags": "111000111001100110111010000111100000001000100111101011110011111010111000221111211121221112211211222122211221112111112111122122111212121122111112111111111111111111", "positions_angstrom": [[6.81, 2.078, 9.861], [1.01, 4.35, 11.976], [0.555, 8.013, 9.712], [5.177, 0.056, 6.903], [10.236, 8.836, 7.289], [8.065, 0.122, 8.602], [4.339, 4.965, 16.808], [3.678, 0.545, 10.451], [10.382, 1.771, 14.134], [1.141, 4.42, 7.682], [4.697, 5.555, 5.722], [4.167, 4.553, 15.229], [9.935, 0.181, 14.517], [2.021, 5.082, 5.318], [1.091, 3.98, 6.116], [0.051, 7.53, 11.216], [4.347, 0.483, 15.767], [6.965, 6.523, 6.866], [9.689, 9.334, 13.553], [4.492, 4.085, 9.185], [1.012, 6.59, 9.076], [5.476, 10.496, 8.466], [8.025, 6.76, 9.268], [4.266, 1.364, 6.504], [8.49, 2.088, 6.873], [3.159, 6.142, 5.848], [2.283, 10.496, 5.532], [6.74, 0.477, 9.474], [4.631, 9.477, 16.347], [1.656, 2.249, 10.385], [5.473, 6.731, 10.327], [9.384, 10.019, 6.493], [2.674, 8.983, 6.046], [4.204, 9.258, 6.623], [2.622, 1.268, 6.516], [8.585, 3.684, 6.529], [8.774, 4.814, 7.71], [2.877, 6.382, 7.435], [2.835, 1.54, 9.502], [6.706, 0.15, 6.296], [2.934, 7.616, 5.164], [1.292, 8.655, 6.877], [1.888, 8.785, 10.357], [8.154, 0.487, 7.024], [1.854, 2.555, 5.937], [0.571, 9.522, 12.681], [3.157, 5.002, 9.579], [9.746, 7.824, 14.135], [7.484, 4.782, 10.96], [9.471, 7.399, 7.096], [6.625, 3.333, 10.989], [7.084, 4.106, 5.938], [8.23, 9.634, 12.867], [1.68, 2.878, 11.92], [0.471, 2.064, 15.657], [7.691, 2.654, 16.552], [10.009, 3.853, 5.683], [5.543, 4.683, 8.086], [2.746, 0.574, 15.429], [2.592, 7.654, 12.59], [7.021, 6.393, 10.528], [7.842, 0.053, 17.609], [1.344, 8.351, 11.902], [2.164, 1.002, 8.076], [6.974, 8.931, 12.068], [2.068, 5.464, 8.498], [3.215, 3.067, 12.36], [3.849, 2.675, 8.813], [6.54, 2.58, 12.364], [8.352, 6.4, 7.728], [6.032, 5.204, 6.612], [10.206, 9.215, 8.869], [9.42, 3.463, 22.191], [1.914, 10.324, 21.573], [5.253, 9.585, 19.261], [4.126, 5.787, 14.202], [9.869, 3.613, 18.042], [2.438, 0.054, 18.173], [3.357, 8.724, 22.021], [5.131, 7.29, 18.232], [6.788, 2.122, 21.585], [1.182, 10.269, 16.457], [9.998, 8.807, 23.836], [6.086, 3.72, 20.61], [1.945, 1.729, 23.497], [3.126, 1.687, 21.835], [5.959, 3.403, 17.222], [5.039, 5.801, 20.643], [1.07, 3.848, 16.267], [4.174, 3.506, 21.987], [8.731, 1.544, 21.987], [8.931, 9.131, 18.325], [7.713, 9.418, 20.139], [6.855, 4.88, 22.732], [5.93, 0.152, 20.923], [0.498, 5.373, 15.091], [9.811, 7.157, 21.95], [7.257, 7.87, 23.762], [5.982, 6.744, 22.811], [1.961, 3.352, 18.053], [9.925, 10.298, 21.696], [1.549, 3.679, 21.698], [2.026, 8.775, 23.651], [4.445, 1.436, 20.184], [2.149, 8.61, 16.327], [0.671, 7.05, 23.411], [1.768, 6.939, 21.712], [9.744, 1.872, 20.141], [6.335, 7.858, 19.741], [2.443, 5.17, 19.947], [1.937, 5.154, 23.72], [3.399, 1.913, 18.581], [10.26, 5.37, 20.14], [8.566, 5.826, 16.347], [8.543, 1.822, 18.131], [5.49, 8.882, 12.682], [8.764, 5.367, 21.952], [7.554, 7.433, 11.7], [0.69, 3.617, 19.723], [7.866, 4.571, 20.265], [1.239, 6.943, 19.578], [3.068, 5.3, 22.012], [0.557, 3.512, 23.392], [2.652, 6.882, 18.106], [8.427, 8.667, 22.357], [9.94, 1.547, 23.679], [3.647, 8.728, 18.028], [8.01, 7.366, 18.601], [4.624, 1.606, 17.002], [7.424, 10.46, 22.355], [4.125, 5.606, 18.696], [9.961, 5.338, 23.732], [6.855, 2.36, 19.025], [5.441, 8.515, 21.574], [7.452, 7.04, 21.343], [0.166, 8.748, 19.507], [3.986, 6.89, 23.073], [4.352, 0.148, 22.259], [6.646, 4.978, 18.132], [10.354, 0.453, 18.092], [8.643, 5.406, 18.314], [2.913, 8.393, 20.058], [9.246, 2.841, 13.814], [0.732, 10.397, 23.285], [9.993, 8.849, 16.606], [2.74, 3.747, 15.286], [7.137, 2.145, 14.426], [4.328, 8.793, 10.503], [5.271, 0.792, 14.51], [4.554, 1.347, 12.473], [0.97, 1.792, 12.942], [3.986, 8.051, 14.441], [5.495, 3.603, 15.164], [0.68, 0.155, 19.945], [1.89, 1.832, 20.086], [6.664, 9.936, 10.729], [4.604, 3.587, 18.971], [0.117, 6.365, 17.889], [10.134, 6.959, 15.969], [9.762, 5.036, 13.06], [3.313, 5.321, 12.122], [5.163, 3.961, 10.632]]}, "structure_after_r2SCAN": {"cell_angstrom": [10.5, 10.5, 29.0], "elements": "O O Si Si Si O O O Si O O Si O O Si O Si O Si Si O O O O O Si O Si O O O O Si O Si Si O O Si O O O O Si O O O O O O Si O O Si O O O O O O Si O Si O Si Si O O O Si Si O O O O O O O Hf O O Hf O Hf O Hf Hf O Hf O Hf Hf O O Hf O O O Hf O O O O O O Hf O O Hf O O Hf O O Hf O Hf O Hf O Hf Hf Hf O Hf O Hf O O O Hf O O O O O O O O O Hf O O Hf O O Ca Ca O Ca O Ca O Sn O O O O Sn Ca Ca O", "tags": "111000111001100110111010000111100000001000100111101011110011111010111000221111211121221112211211222122211221112111112111122122111212121122111112111111111111111111", "positions_angstrom": [[6.843, 2.133, 9.76], [1.295, 4.726, 11.9], [0.629, 8.055, 9.707], [5.177, 0.056, 6.903], [10.236, 8.836, 7.289], [8.065, 0.122, 8.602], [4.61, 5.595, 16.697], [3.665, 0.673, 10.496], [10.554, 2.268, 14.044], [1.141, 4.42, 7.682], [4.697, 5.555, 5.722], [4.435, 5.012, 15.164], [9.843, 0.769, 14.176], [2.021, 5.082, 5.318], [1.091, 3.98, 6.116], [0.227, 7.705, 11.282], [4.678, 1.007, 15.738], [6.965, 6.523, 6.866], [9.822, 9.826, 13.366], [4.498, 4.076, 9.157], [1.021, 6.603, 9.097], [5.476, 10.496, 8.466], [7.979, 6.837, 9.238], [4.266, 1.364, 6.504], [8.49, 2.088, 6.873], [3.159, 6.142, 5.848], [2.283, 10.496, 5.532], [6.742, 0.522, 9.445], [4.838, 9.977, 16.321], [1.753, 2.498, 10.336], [5.457, 6.759, 10.474], [9.384, 10.019, 6.493], [2.674, 8.983, 6.046], [4.204, 9.258, 6.623], [2.622, 1.268, 6.516], [8.585, 3.684, 6.529], [8.774, 4.814, 7.71], [2.877, 6.382, 7.435], [2.838, 1.622, 9.49], [6.706, 0.15, 6.296], [2.934, 7.616, 5.164], [1.292, 8.655, 6.877], [1.958, 8.912, 10.197], [8.154, 0.487, 7.024], [1.854, 2.555, 5.937], [0.562, 10.034, 12.297], [3.19, 5.011, 9.548], [10.182, 8.408, 14.061], [7.503, 4.872, 10.85], [9.471, 7.399, 7.096], [6.718, 3.403, 10.88], [7.084, 4.106, 5.938], [8.318, 9.798, 12.754], [1.884, 3.224, 11.839], [0.736, 2.381, 15.576], [8.089, 3.234, 16.431], [10.009, 3.853, 5.683], [5.543, 4.683, 8.086], [3.095, 1.077, 15.323], [2.751, 8.284, 12.545], [7.035, 6.473, 10.545], [8.196, 0.735, 17.762], [1.436, 8.768, 11.806], [2.164, 1.002, 8.076], [7.049, 9.064, 12.064], [2.068, 5.464, 8.498], [3.421, 3.328, 12.28], [3.878, 2.679, 8.736], [6.722, 2.672, 12.266], [8.352, 6.4, 7.728], [6.032, 5.204, 6.612], [10.206, 9.215, 8.869], [9.795, 4.138, 22.177], [2.289, 10.998, 21.558], [5.698, 10.218, 19.244], [4.282, 6.166, 14.067], [10.309, 4.317, 17.93], [2.834, 0.635, 18.047], [3.732, 9.399, 22.006], [5.542, 7.893, 18.245], [7.195, 2.764, 21.445], [1.518, 10.912, 16.407], [10.374, 9.482, 23.821], [6.474, 4.414, 20.56], [2.32, 2.404, 23.483], [3.501, 2.362, 21.82], [6.388, 4.064, 17.129], [5.409, 6.462, 20.562], [1.382, 4.268, 16.178], [4.549, 4.18, 21.973], [9.106, 2.219, 21.972], [9.332, 9.778, 18.306], [8.094, 10.02, 20.197], [7.23, 5.555, 22.717], [6.33, 0.798, 20.933], [1.066, 5.947, 15.187], [10.186, 7.832, 21.936], [7.632, 8.545, 23.748], [6.357, 7.419, 22.796], [2.353, 3.99, 17.968], [10.3, 10.974, 21.682], [1.924, 4.354, 21.683], [2.401, 9.45, 23.637], [4.839, 2.088, 20.138], [2.09, 9.04, 15.789], [1.046, 7.725, 23.396], [2.143, 7.614, 21.698], [10.129, 2.568, 20.12], [6.756, 8.438, 19.762], [2.797, 5.851, 19.868], [2.312, 5.829, 23.706], [3.813, 2.572, 18.53], [10.662, 6.043, 20.118], [9.205, 6.648, 16.217], [8.943, 2.516, 18.057], [5.6, 9.076, 12.746], [9.14, 6.042, 21.938], [7.597, 7.555, 11.668], [1.108, 4.344, 19.674], [8.181, 5.338, 20.192], [1.611, 7.677, 19.574], [3.443, 5.975, 21.997], [0.932, 4.187, 23.377], [3.028, 7.691, 18.05], [8.802, 9.342, 22.343], [10.316, 2.222, 23.665], [4.181, 9.433, 18.167], [8.368, 8.04, 18.577], [4.981, 2.139, 16.957], [7.799, 11.135, 22.341], [4.428, 6.266, 18.581], [10.336, 6.013, 23.718], [7.278, 3.166, 18.908], [5.816, 9.19, 21.559], [7.831, 7.694, 21.361], [0.556, 9.487, 19.513], [4.362, 7.565, 23.058], [4.728, 0.823, 22.244], [7.141, 5.696, 17.77], [10.768, 1.176, 18.069], [9.077, 6.157, 18.104], [3.305, 9.083, 20.081], [9.597, 3.532, 13.866], [1.108, 11.072, 23.271], [10.268, 9.638, 16.551], [3.099, 4.07, 15.286], [7.438, 2.662, 14.333], [4.341, 8.96, 10.655], [5.642, 1.259, 14.507], [4.676, 1.556, 12.518], [1.152, 2.192, 12.883], [4.055, 8.419, 14.464], [5.83, 4.159, 15.091], [1.016, 0.894, 19.949], [2.296, 2.506, 20.033], [6.655, 10.012, 10.71], [5.017, 4.271, 18.878], [0.482, 7.257, 17.935], [10.873, 7.765, 15.917], [10.277, 5.734, 13.143], [3.726, 5.558, 11.972], [5.22, 3.97, 10.573]]}, "run_times": ["melt and quench of 2 cells with the learned potential PET-MAD, 64 runs (162 atoms): 1,901 to 6,134 s each on 4 vCPUs (AMD EPYC, Intel Xeon).", "r²SCAN relaxation, 128 runs (162 atoms): 123 to 1,045 s each on 16 vCPUs (AMD EPYC, Intel Xeon).", "HSE06 single point, 4 runs (162 atoms): 644 to 1,051 s each on 16 vCPUs (Intel Xeon)."]}